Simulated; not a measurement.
{"formula": "Y2Pd3AuSi4", "space_group": "P-4m2", "property": "Mössbauer parameters", "of": {"nucleus": "197Au"}, "method": {"name": "r²SCAN", "program": "dft", "known_error": "Those of linear gold(I) were 11 to 38% too small, and those of square-planar gold(III) up to 1.9 mm/s off, most of all where the measured one is near zero."}, "notes": ["Spin–orbit coupling is left out, which can move the gradients at and beside Au. In our tests it moved some heavy elements' by next to nothing, and Bi's in Bi₂Se₃ by over half.", "The line was fitted to shifts from −1.47 to +2.45 mm/s, so one outside that range may be further off."], "structure": {"cell": {"a": 4.152, "c": 10.029}, "sites": [["Y", "2g", 0, 0.5, 0.2473], ["Pd", "1a", 0, 0, 0], ["Pd", "1b", 0.5, 0.5, 0], ["Pd", "1c", 0.5, 0.5, 0.5], ["Au", "1d", 0, 0, 0.5], ["Si", "2g", 0, 0.5, 0.6395], ["Si", "2g", 0, 0.5, 0.8699]], "relaxed_in": "r²SCAN", "starting_structure": "a guess, made by putting other elements into another crystal's structure, and relaxing or resizing it with learned potentials"}, "values": {"sites": {"Au": {"isomer_shift_mm_per_s": null, "quadrupole_splitting_mm_per_s": -0.13, "Vzz_1e21_V_per_m2": -1.22, "asymmetry": 0, "Vzz_axis": "along c"}}}, "ground_state": {"method": "r²SCAN", "program": "dft", "energy_above_hull_meV_per_atom": 0, "magnetic_order": "none"}, "notes_on_the_results": {"notes": ["The parameters are for atoms at rest. Velocities are for the γ ray of 77.3 keV. The splitting has the sign of eQVzz, for the ground level's tabulated quadrupole moment Q of +547 mb (Stone, IAEA, INDC(NDS)-0833, 2021).", "At Au the isomer shift comes out as +2.62 mm/s.", "By Löwdin's projections in the DFT code, Au's d orbitals hold 9.55 electrons, and dxy + dx²−y² − (dxz + dyz)/2 − dz² is +0.02, with z along the axis of Vzz. These counts move charge from anions to cations, so they compare only between sites with like neighbours, and to about 0.03 electron. A positive imbalance makes Vzz more positive, but uneven p orbitals, which aren't counted, often outweigh it.", "The isomer shift is against a source in Pt, from the density at the nucleus by a straight line that is fitted to the measured shifts of 12 sites. It misses those by nearly a fifth of their range, so the shift isn't given as a value."]}, "run_times": {"this_property": ["r²SCAN single point with electric field gradients (10 atoms, 2,312 k-points): 79 s on 4 vCPUs (Intel Xeon).", "r²SCAN single point with electric field gradients on a coarser k-mesh as a check (10 atoms, 1,152 k-points): 35 s on 4 vCPUs (Intel Xeon).", "r²SCAN single point (10 atoms, 576 k-points): 39 s on 4 vCPUs (AMD EPYC).", "Together these used 10 vCPU-minutes."]}}